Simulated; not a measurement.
{"formula": "BaMg9In3", "space_group": "C2/m", "property": "orbital make-up of the electronic states", "method": {"name": "r²SCAN, with Löwdin's projections of the states", "program": "our DFT code", "known_error": "In our tests on 61 crystals, our DFT code and VASP agreed within 0.05 eV on a centre and 1 point on a share nine times in ten, but another choice of orbitals often changes a share by 10 to 60% of itself, and typically moves a centre by 0.1 eV, or by 0.3 for an early metal's d and 0.7 for a metal's p."}, "notes": ["Our DFT code projects the states on free atoms' orbitals, made orthogonal by Löwdin's method, and our own script averages over energy, so counts and shares are approximate.", "A shell's centre is the mean energy of the middle 80% of its filled states, over all its element's atoms, and its marks are the means around their 10% and 90% points. Its count includes its share of the bonds, so a formally empty shell has one too.", "Energies are from the Fermi level, and states are counted down to −17 eV. A shell may have gaps between its marks, so its centre is a mean and needn't be a level. Weight in a distant band can pull a mark far out, and the centre too.", "Densities of states are of both spins, and are converged to about 5%, except beside narrow peaks and in dips. Those at the Fermi level are averaged over about 0.1 eV, so beside a steep edge they take in its tail.", "The empty d shell of Ba is projected on for the shares, and not for the counts.", "The d shell of Ba is wide enough to take in part of the neighbours' states, so its weight at the Fermi level can be too high.", "These states are calculated without spin–orbit coupling, which would split Ba 5p and In 5p."], "caution": "Some of these results are doubtful; see the notes after them.", "structure": {"cell": {"a": 6.059, "b": 14.612, "c": 7.93, "beta": 112.51}, "sites": [["Ba", "2a", 0, 0, 0], ["Mg", "2c", 0, 0, 0.5], ["Mg", "8j", 0.1091, 0.3894, 0.2193], ["Mg", "8j", 0.1726, 0.1784, 0.3563], ["In", "2d", 0, 0.5, 0.5], ["In", "4e", 0.25, 0.25, 0]], "relaxed_in": "r²SCAN", "starting_structure": "a calculated one from the Alexandria database"}, "values": {"filled_shells": {"Ba 5p": {"electrons_per_atom": 6.0, "centre_eV": -13.79, "lower_mark_eV": -13.8, "upper_mark_eV": -13.8}, "In 5s": {"electrons_per_atom": 1.6, "centre_eV": -5.67, "lower_mark_eV": -7.9, "upper_mark_eV": -1.8}, "In 5p": {"electrons_per_atom": 3.5, "centre_eV": -2.58, "lower_mark_eV": -5.4, "upper_mark_eV": -0.6}}, "states_at_the_fermi_level_per_eV_per_atom": 0.34, "mean_states_per_eV_per_atom_in_ranges_from_the_fermi_level": {"−1.5 to 0 eV": 0.42, "−0.3 to 0 eV": 0.37, "0 to 0.3 eV": 0.32, "0 to 1.5 eV": 0.4}, "shares_at_the_fermi_level_percent": {"In 5p": 25, "Ba 5d": 16, "In 5s": 5, "the rest": 54}, "states_at_the_fermi_level_per_eV_per_atom_of_its_element": {"Ba 5d": 0.71, "In 5s": 0.068, "In 5p": 0.38}}, "ground_state": {"method": "r²SCAN", "program": "our DFT code", "energy_above_hull_meV_per_atom": 31, "magnetic_order": "none"}, "notes_on_the_results": {"notes": ["Within 1.5 eV of the Fermi level the density of states, per eV and atom and averaged over about 0.1 eV, is highest (0.51) at −0.50 eV. Within 1.5 eV of the Fermi level it is lowest (0.31) at +0.10 eV.", "The rest of the states lies in shells that aren't named, such as most elements' outer s, or in no orbital, as between the atoms. At the Fermi level it is so large that the named shells are a poor description. Most metals' empty p shells aren't projected on, so their neighbours' counts and shares take in part of that weight."]}, "run_times": {"this_property": ["Our DFT code, r²SCAN single point with density of states, 2 runs (13 atoms, 245 k-points, 1,521-point k-mesh for the density of states): 73 to 80 s each on 16 vCPUs (AMD EPYC).", "Of these, the runs added for the analysis of the shells (methods run: r²SCAN) used 19 vCPU-minutes.", "Of these, the runs added for the analysis of the Fermi level (methods run: r²SCAN) used 21 vCPU-minutes.", "A calculation may also rest on runs that weren't added for it."]}}